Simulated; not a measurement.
{"formula": "Zr5Si3", "space_group": "P6_3/mcm", "property": "relaxed structure and ground state", "method": {"name": "r²SCAN", "program": "ABINIT 10.8.3", "in_general": "The crystal is relaxed with density functional theory in ABINIT, a plane-wave PAW code, using r²SCAN, a meta-GGA functional, with spin. DFT starts from a learned potential's guess (PET-MAD or PET-OMat) where that lies near the starting structure, and from the starting structure too where the guess goes far. A few collinear magnetic orders are tried wherever a moment survives, and the relaxation keeps the starting symmetry unless such an order lowers it. All this is at 0 K, for perfectly ordered crystals, without zero-point energy, spin–orbit coupling, a Hubbard U or long-range dispersion forces. ABINIT's PAW files are the JTH set, which was made with PBE."}, "structure": {"cell": {"a": 7.994, "c": 5.571}, "sites": [["Zr", "4d", "1/3", "2/3", 0], ["Zr", "6g", 0.2543, 0, 0.25], ["Si", "6g", 0.6113, 0, 0.25]], "relaxed_in": "r²SCAN", "starting_structure": "a measured one from the Crystallography Open Database", "before_relaxation": {"space_group": "P6_3/mcm", "cell": {"a": 7.886, "c": 5.558}, "sites": [["Zr", "4d", "1/3", "2/3", 0], ["Zr", "6g", 0.25, 0, 0.25], ["Si", "6g", 0.61, 0, 0.25]]}}, "values": {"volume_Å3_per_atom": 19.27, "density_g_per_cm3": 5.82, "formation_energy_eV_per_atom": -0.865, "band_gap_eV": 0.0, "magnetic_order": "none"}, "measured": ["Measured at an unlisted temperature: a = 7.886 Å and c = 5.558 Å (Monatshefte für Chemie 84, 677, 1953; COD 1540890). The relaxed volume is 3.0% larger. In the measured cell, the relaxed fractional coordinates put every atom within 0.04 Å of its measured place."], "notes_on_the_results": {"notes": ["Relaxed Zr₅Si₃: space group P6_3/mcm, 16 atoms in the primitive cell, 19.27 Å³ per atom, 5.82 g/cm³", "Neighbours: Zr1 has 8 Zr (2 at 2.79 and 6 at 3.33 Å) and 6 Si at 2.84 Å. Zr2 has 5 Si (2 at 2.73, 1 at 2.85 and 2 at 2.99 Å) and 10 Zr (4 at 3.33, 4 at 3.45 and 2 at 3.52 Å). Si has 9 Zr at 2.73 to 2.99 Å. The shortest Si–Si distance is 3.31 Å.", "Formation energy: −0.865 eV per atom, from ω-Zr (space group P6/mmm, lower in r²SCAN than its usual form) and Si (space group Fd-3m).", "Magnetism: no moments. No lower state came from starting with parallel spins.", "Band gap (r²SCAN): none, so it is a metal. The density of states at the Fermi level, averaged over about 0.1 eV, is 0.39 per eV per atom."]}, "run_times": {"this_calculation": ["ABINIT, r²SCAN single point, 4 runs (16 atoms): from 4.6 min (96 k-points, light settings) to 40 min (96 k-points, spin-polarised, light settings) on 16 vCPUs, summing to 61 min.", "The learned potential PET-OMat, finite-difference Hessian to precondition DFT's relaxation, 2 runs (16 atoms): 9 to 10 s each on 4 vCPUs (Intel Xeon).", "ABINIT, r²SCAN relaxation, 2 runs (16 atoms, 3 steps): 17 min (96 k-points) and 27 min (175 k-points) on 16 vCPUs (AMD EPYC).", "ABINIT, r²SCAN single point with band energies (16 atoms, 175 k-points, bands at 68 k-points): 20 min on 16 vCPUs (AMD EPYC).", "Together these used 33 vCPU-hours."]}}